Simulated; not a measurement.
{"title": "Selective deposition: a molecule's loss from a full layer of tBuCOOH [pivalic acid] on bare Cu(111), by H₂ [hydrogen]", "notation": "A star marks what is bound to the surface. Where an atom or a bond is called the face's, it may be the layer's.", "scope": "Only a few sorts of loss were searched, and “the by-product” is whatever leaves the layer. The co-reactant has to react within the layer. Any that splits elsewhere on the metal and diffuses in is left out. No other isomer of what leaves was searched.", "series": [{"series": "Selective deposition: a molecule's loss from a layer of tBuCOOH [pivalic acid] on each surface, by H₂ [hydrogen]", "what_changes": "the surface"}, {"series": "Selective deposition: a molecule's loss from a layer of each inhibitor on bare Cu(111), by H₂ [hydrogen]", "what_changes": "the inhibitor"}, {"series": "Selective deposition: a molecule's loss from a layer of tBuCOOH [pivalic acid] on bare Cu(111), by each co-reactant", "what_changes": "the co-reactant"}], "method": {"slab": "The slab was cut from the bulk crystal, with 4 atomic layers. The lowest 2 are held at the bulk's places. Its pattern was then repeated in a wider cell. It carries a layer of C₅H₉O₂ from tBuCOOH, held by O–Cu bonds (tBuCOOH → C₅H₉O₂* + ½ H₂), with 5 in the cell, or 3.4 per nm². Learned potentials proposed that packing, and it's full by our own criterion. For each sort of loss up to three molecules were tried, from the half that the potential finds better held (or the nearest pairs, for a disulfide), and the easiest is given. A weaker one may go sooner, and the last ones later. For this record DFT relaxed all but the 54 held atoms of the slab's 188 (Cu₁₀₈C₂₅H₄₅O₁₀), in a periodic cell of 13.08 by 13.08 Å at 120° (1.48 nm²) that is 27.5 Å high.", "dft": "Plane-wave PAW DFT, with a cutoff of 540 eV (around which the plane waves fade out), a 2×2 mesh of k-points shifted from Γ by 0.5 and 0.5 of a step, Gaussian smearing of 0.2 eV and a dipole correction. Each gas is one molecule in a box, at the same cutoff. Structures were converged on r²SCAN+rVV10's own forces, to 0.03 eV/Å unless a doubt says otherwise, by our optimiser, in which a learned potential only chooses the next point. Each energy is then a single point with a search for lower electronic states, magnetic ones included. The values in optB88-vdW, rev-vdW-DF2 and RPBE are such single points on r²SCAN+rVV10's structures, and not those methods' own minima or saddles. RPBE has no dispersion term, so can put a state that dispersion binds, as it does a large adsorbed molecule, far too high.", "search_for_poses": "The bound state is the lowest unreacted one that the searches for reactions met, so only places near the reacting sites were tried.", "search_for_reactions": "The sorts of reaction were chosen by rule, from the molecule's groups and the face's sites. Each was searched with the potential PET-MAD (PET-MAD-S 1.6, learned from r²SCAN without spin), with D3(BJ) added, from many docked starts at a few sites of each kind, by climbing from half-made bonds and by driving them. DFT followed the likeliest paths of the likeliest sorts, going by their tops and by how firmly their products are held. A product is its own path's, and a lower one may lie at another site. A saddle has a negative curvature in DFT, and was followed down on both sides. No barrier was searched for between the gas, the bound state and a path's own start. A lower path, or another reaction altogether, may exist.", "warnings": "The optimiser's points go through the program's interface for dynamics, which can warn of a trajectory's energy whenever the search jumps to an unrelated structure. A real change of electronic state at a given structure shows against its single point, and is then listed as a doubt.", "states": "All of these are r²SCAN+rVV10's, unless a key names another method. An atom's number is its place in the cell, and a bonded neighbour is any atom within about 1.3 times the sum of the covalent radii, which at a saddle can be a mere contact. Energies count from the surface before the step, with any arriving gas far away. An imaginary wavenumber is from DFT's curvature along a direction that the optimiser's model gave, so its size is a lower limit. Where a molecule has no bound empty level, its LUMO is a state of its box. A d band's centre is taken from 10 eV below the Fermi level to 5 eV above. The dipole is the whole cell's, and is positive where its positive end is on top. Lists of vibrations hold the other atoms still, and so can give a smaller imaginary one. Positions are those of the molecule and the atoms that hold it, with the vacuum along +z."}, "known_errors": ["This method's transition states missed our check against measurements: r²SCAN+rVV10 put 18 of 19, mostly of small molecules on silicon and metals, lower against the gas than experiments do, and was off by 0.38 eV on average (76% of their mean size, or 3.7 decades in a rate at 250 °C), and rev-vdW-DF2 by 0.30 eV (59%). A second check judged r²SCAN+rVV10's mean errors by pass marks that we fixed beforehand. Its measurements are mostly of small molecules, and its desorptions mostly of weakly bound ones, near 200 K. The 55 free-energy barriers to desorption from metals were 22% off, mostly too high, which passes, but is no better than guessing one value for all (rev-vdW-DF2 was 30% off, mostly too low, and misses). Without Au and Ag r²SCAN+rVV10's error is 32%, which would miss. The 31 on bare oxides and graphite were 18% off, which passes (rev-vdW-DF2 was 29% off, and misses). The 20 prefactors of desorption were 1.5 decades off, mostly too high, which only just passes, but is no better than guessing one value for all. The 16 free-energy barriers to a first reaction on metals were 26% off, mostly too low, which misses (rev-vdW-DF2 was 26% off, mostly too low, and misses). The 14 free-energy barriers to a layer's decomposition on metals were 51% off, mostly too high, which misses, and is no better than guessing one value for all (rev-vdW-DF2 was 50% off, and misses). The worst was four times too high, in a perfect layer that left its fragments no free site, and 3 more layers gave no value. The 10 chances that a precursor reacts at a collision were 4.2 decades off, too high in 8, which misses, and is no better than guessing one value for all (rev-vdW-DF2 was 4.0 decades off, too high in 8, and misses). About half of those references are our estimates from the dose that saturates a face, whereas the calculation is for its best site. The 12 chances that H₂ or CH₄ reacts at a collision with a metal were 1.6 decades off, too high in 12, which passes (rev-vdW-DF2 was 1.0 decades off, too high in 10, and passes). The 43 full layers' densities were 27% off, which misses. On metals the outcome was right for 42 of 43 molecules that react on heating, and 18 of 27 that leave whole, which misses. Another 5 of its slowest cases hadn't ended. No rate was checked for a precursor of Mo, Ru or Hf, on a native oxide, or for any precursor on a layer.", "Outside the rates, energies are electronic ones, extrapolated to no smearing, with no zero-point, thermal or entropy terms and no spin–orbit coupling. They hold for this slab and coverage, and the slab's size wasn't varied for this case.", "The layer is one small, perfect patch, and its neighbours' rearranging adds noise to every energy. A molecule beside a gap, a step or an earlier loss may go much sooner. One that has made further bonds to the face or to its neighbours, which this layer leaves out, may go much later.", "These are calculated steps on ideal slabs, and no forecast of whether or where a film grows, even where the methods agree. A rule that we built on such steps called 22 of 50 published cases of selective deposition rightly (44%), where always saying “no selectivity” gets 25."], "binding": {"value": {"quantity": "adsorption energy, which is negative where it binds. With its sign turned it's the barrier to desorption, if none lies in the way of adsorption", "eV": {"r²SCAN+rVV10": -0.24, "optB88-vdW": -0.13, "rev-vdW-DF2": -0.13, "RPBE": 0.24}, "agreement": "The slab's 3 methods with dispersion agree on the sign, and span 0.11 eV, or 46% of r²SCAN+rVV10's value. RPBE, without dispersion, has the opposite sign to r²SCAN+rVV10."}, "held_by": "no bond or hydrogen bond, going by distances", "shortest_distances_Å": {"its H to the face's Cu": 1.9}, "its_most_stretched_bond": "H–H, by 4%", "states": {"the surface alone": {"bonded_neighbours_Å": {"Cu85": "9 Cu at 2.45 to 2.56"}, "bader_charges_e": {"Cu85": 0.03}, "work_function_eV": 4.08, "d_band_centres_from_the_fermi_level_eV": {"Cu85": -2.63}, "dipole_e_Å": 0.72}, "the free molecule": {"bonded_neighbours_Å": {"H189": "H190 0.74", "H190": "H189 0.74"}, "bader_charges_e": {"H189": 0.0, "H190": 0.0}, "homo_lumo_gap_eV": {"r²SCAN+rVV10": 10.91}}, "the bound molecule": {"bonded_neighbours_Å": {"Cu85": "9 Cu at 2.50 to 2.58", "H189": "H190 0.77", "H190": "H189 0.77"}, "bader_charges_e": {"Cu85": 0.11, "H189": 0.02, "H190": 0.03, "sum over the atoms from the gas": 0.05}, "work_function_eV": 4.01, "dipole_e_Å": 0.78}}, "vibrations": {"method": "r²SCAN+rVV10, harmonic, with imaginary wavenumbers written as negative", "moving_atoms": "H2", "zero_point_energy_less_the_reactants_eV": 0.1, "wavenumbers_per_cm": [3942, 824, 433, 424, 327, 139]}, "positions_Å": "Cu85 2.90 5.04 12.19; H189 2.58 4.88 14.06; H190 3.30 5.14 14.05"}, "reactions": [{"sort": "the group's replacement by the co-reactant", "equation": "C₅H₉O₂* + H₂ → tBuCOOH + H*", "reacting_bonds": {"where_the_path's_search_began": "at a Cu atom bonded to nine Cu, for the third molecule that was tried", "bonds_to_form": ["H190–O179"], "bonds_to_break": ["H189–H190"], "pairs_that_the_search_drew_together": ["H189–Cu104"], "bonds_free_to_break_or_stay": ["O178–Cu83", "O179–Cu84"]}, "outcome": "One saddle was found on the path.", "values": [{"quantity": "barrier, from the bound molecule to the highest saddle", "eV": {"r²SCAN+rVV10": 0.72, "optB88-vdW": 0.76, "rev-vdW-DF2": 0.69, "RPBE": 0.66}, "agreement": "The slab's 3 methods with dispersion span 0.07 eV, or 10% of r²SCAN+rVV10's value."}, {"quantity": "energy of the highest saddle, from the reactants apart", "eV": {"r²SCAN+rVV10": 0.49, "optB88-vdW": 0.64, "rev-vdW-DF2": 0.56, "RPBE": 0.9}, "agreement": "The slab's 3 methods with dispersion agree on the sign, and span 0.15 eV, or 31% of r²SCAN+rVV10's value. RPBE, without dispersion, has the same sign as r²SCAN+rVV10."}, {"quantity": "reaction energy with all the products on the surface, from the reactants apart", "eV": {"r²SCAN+rVV10": -0.07, "optB88-vdW": 0.08, "rev-vdW-DF2": 0.02, "RPBE": 0.17}, "agreement": "The slab's 3 methods with dispersion disagree on the sign, and span 0.15 eV, about a value near zero. RPBE, without dispersion, has the opposite sign to r²SCAN+rVV10."}, {"quantity": "reaction energy with the by-product in the gas, from the reactants apart", "eV": {"r²SCAN+rVV10": 0.62, "optB88-vdW": 0.77, "rev-vdW-DF2": 0.4, "RPBE": -1.63}, "agreement": "The slab's 3 methods with dispersion agree on the sign, and span 0.37 eV, or 60% of r²SCAN+rVV10's value. RPBE, without dispersion, has the opposite sign to r²SCAN+rVV10."}, {"quantity": "desorption energy of the by-product, which includes the surface's relaxation afterwards, with no barrier searched for", "eV": {"r²SCAN+rVV10": 0.68, "optB88-vdW": 0.69, "rev-vdW-DF2": 0.38, "RPBE": -1.8}, "agreement": "The slab's 3 methods with dispersion agree on the sign, and span 0.31 eV, or 46% of r²SCAN+rVV10's value. RPBE, without dispersion, has the opposite sign to r²SCAN+rVV10."}], "states": [{"state": "the path's start", "is": "a minimum", "energy_eV": -0.01, "lengths_Å": {"H190–O179": 2.07, "H189–H190": 0.77, "H189–Cu104": 1.91, "O178–Cu83": 2.0, "O179–Cu84": 2.0}}, {"state": "the saddle", "is": "a saddle", "energy_eV": 0.49, "lengths_Å": {"H190–O179": 1.21, "H189–H190": 1.06, "H189–Cu104": 1.67, "O178–Cu83": 2.13, "O179–Cu84": 2.09}, "angles_deg": {"H189–H190–O179": 163, "Cu84–O179–H190": 91}, "imaginary_wavenumber_per_cm": 1126, "bonded_neighbours_Å": {"Cu83": "O178 2.13, 9 Cu at 2.49 to 2.60", "Cu84": "O179 2.09, 9 Cu at 2.43 to 2.56", "Cu104": "H189 1.67, 9 Cu at 2.47 to 2.56", "O178": "C177 1.24, Cu83 2.13", "O179": "H190 1.21, C177 1.31, Cu84 2.09", "H189": "Cu104 1.67", "H190": "O179 1.21"}, "bader_charges_e": {"Cu83": 0.19, "Cu84": 0.17, "Cu104": 0.1, "O178": -1.22, "O179": -1.19, "H189": -0.33, "H190": 0.44}, "work_function_eV": 3.89, "dipole_e_Å": 0.88}, {"state": "the path's end", "is": "a minimum", "energy_eV": -0.07, "lengths_Å": {"H190–O179": 0.97, "H189–H190": 2.53, "H189–Cu104": 1.73, "O178–Cu83": 2.4, "O179–Cu84": 2.29}, "bonded_neighbours_Å": {"Cu83": "9 Cu at 2.48 to 2.56", "Cu84": "9 Cu at 2.46 to 2.55", "Cu104": "H189 1.73, 9 Cu at 2.48 to 2.53", "O178": "C177 1.21", "O179": "H190 0.97, C177 1.35", "H189": "Cu85 1.73, Cu104 1.73, Cu105 1.76", "H190": "O179 0.97"}, "bader_charges_e": {"Cu83": 0.12, "Cu84": 0.12, "Cu104": 0.09, "O178": -1.22, "O179": -1.18, "H189": -0.32, "H190": 0.62}, "work_function_eV": 3.64, "dipole_e_Å": 1.09, "other_bonds_since_the_reactants": "Cu85–H189 and Cu105–H189 formed"}, {"state": "the surface after the step", "is": "a minimum", "lengths_Å": {"H189–Cu104": 1.72}, "bonded_neighbours_Å": {"Cu83": "9 Cu at 2.47 to 2.53", "Cu84": "9 Cu at 2.44 to 2.56", "Cu104": "H189 1.72, 9 Cu at 2.47 to 2.58", "H189": "Cu85 1.72, Cu104 1.72, Cu105 1.75"}, "bader_charges_e": {"Cu83": -0.01, "Cu84": 0.01, "Cu104": 0.1, "H189": -0.3}, "work_function_eV": 4.05, "dipole_e_Å": 0.75, "other_bonds_since_the_reactants": "Cu85–H189, Cu105–H189 and Cu106–O162 formed"}, {"state": "the leaving gas", "is": "a molecule of C₅H₁₀O₂", "lengths_Å": {"H190–O179": 0.97}, "bonded_neighbours_Å": {"O178": "C177 1.20", "O179": "H190 0.97, C177 1.36", "H190": "O179 0.97"}, "bader_charges_e": {"O178": -1.23, "O179": -1.15, "H190": 0.59}, "homo_lumo_gap_eV": {"r²SCAN+rVV10": 5.91}}], "vibrations_at_its_top": {"method": "r²SCAN+rVV10, harmonic, with imaginary wavenumbers written as negative", "moving_atoms": "C5H11O2", "zero_point_energy_less_the_reactants_eV": 0.05, "wavenumbers_per_cm": [3156, 3111, 3104, 3102, 3089, 3077, 3034, 3027, 2999, 1601, 1507, 1497, 1487, 1478, 1474, 1462, 1461, 1420, 1387, 1379, 1367, 1301, 1247, 1244, 1206, 1154, 1045, 1030, 961, 950, 934, 880, 831, 783, 762, 595, 547, 401, 387, 373, 318, 297, 287, 281, 248, 206, 173, 142, 124, 117, 104, 79, 69, -1135]}, "positions_Å": {"the saddle": "Cu83 -1.52 2.52 12.27; Cu84 0.69 3.72 12.12; Cu104 0.75 6.27 12.16; C173 -1.56 6.06 15.51; C174 -0.89 4.77 16.02; C175 -1.85 4.02 16.95; C176 0.40 5.12 16.76; C177 -0.62 3.93 14.78; O178 -1.47 3.18 14.30; O179 0.53 4.11 14.17; H180 -2.45 5.83 14.91; H181 -0.87 6.66 14.91; H182 -1.87 6.66 16.37; H183 -2.11 4.66 17.79; H184 -2.76 3.74 16.43; H185 -1.39 3.11 17.34; H186 1.08 5.71 16.14; H187 0.16 5.73 17.64; H188 0.93 4.23 17.10; H189 1.53 6.05 13.62; H190 1.01 5.22 14.01", "the surface after the step": "Cu83 -1.49 2.50 12.11; Cu84 0.67 3.75 12.09; Cu85 2.86 5.04 12.14; Cu104 0.70 6.24 12.17; Cu105 2.83 7.52 12.12; H189 2.14 6.26 13.11"}}], "rates": {"about": "Rates are by transition-state theory, from each named method's energies on r²SCAN+rVV10's structures, with a value for each temperature. The spread is the range of the methods' logarithms. rev-vdW-DF2 and optB88-vdW are close kin, so their agreement shows little. Gases are ideal, with their translation, rigid rotation, symmetry number and spin. Calculated vibrations are r²SCAN+rVV10's harmonic ones, of the whole molecule and of the surface's light atoms that it engages. A small imaginary one counts as real, and any under 50 cm⁻¹ is raised to that. Every site is taken to cover 0.2 nm², to match the calculated one, to ignore its neighbours and to trap each molecule that strikes it while it's empty. Desorption follows from that by detailed balance. “At once” marks a constant over kT/h, about 10¹³ s⁻¹, where this theory fails and no spread is given. A reaction's rate is how fast an unreacted site is converted for good, if that were its only reaction. A layer's group that leaves as a molecule counts as lost only once it's in the gas. The rate includes the wait for a molecule, so it can't exceed the collisions, and methods that all reach that limit may still differ on the barrier. Tunnelling, other conformers and a weakly bound molecule's free gliding are left out, so the spread isn't the whole error. These are single steps on an ideal face, and not rates of growth.", "celsius": [150, 250, 350, 450], "gas_pressure_Pa": 10, "log10_collisions_with_a_site_per_second": [5.3, 5.2, 5.2, 5.1], "the_whole_molecule": {"vibrations": "calculated", "entropy_of_adsorption_J_per_mol_K_at_250_C_and_1_bar": -103, "desorption": {"log10_prefactor_per_second_at_250_C": 14.4, "arrhenius_activation_energy_eV_at_250_C": {"r²SCAN+rVV10": 0.14}, "log10_rate_constant_per_second": {"r²SCAN+rVV10": [12.6, 13.0, "at once", "at once"], "rev-vdW-DF2": ["at once", "at once", "at once", "at once"], "optB88-vdW": ["at once", "at once", "at once", "at once"]}}, "log10_share_of_sites_taken_if_it_did_not_react": {"r²SCAN+rVV10": [-7.4, -7.8, -8.0, -8.2], "rev-vdW-DF2": [-8.7, -8.8, -8.9, -9.0], "optB88-vdW": [-8.7, -8.8, -8.9, -9.0], "spread": [1.3, 1.0, 0.9, 0.8]}}, "reactions": [{"equation": "C₅H₉O₂* + H₂ → tBuCOOH + H*", "vibrations": "calculated", "over_its_transition_state_from_the_bound_molecule": {"log10_prefactor_per_second_at_250_C": 11.9, "arrhenius_activation_energy_eV_at_250_C": {"r²SCAN+rVV10": 0.64, "rev-vdW-DF2": 0.61, "optB88-vdW": 0.68}, "log10_rate_constant_per_second": {"r²SCAN+rVV10": [4.2, 5.7, 6.7, 7.4], "rev-vdW-DF2": [4.6, 6.0, 6.9, 7.6], "optB88-vdW": [3.8, 5.3, 6.4, 7.1], "spread": [0.8, 0.7, 0.5, 0.5]}}, "log10_reverse_rate_constant_per_second": {"r²SCAN+rVV10": [7.8, 8.8, 9.4, 9.9], "rev-vdW-DF2": [7.9, 8.8, 9.5, 10.0], "optB88-vdW": [7.8, 8.8, 9.4, 9.9], "spread": [0.1, 0.0, 0.1, 0.1]}, "desorption_of_its_by_product": {"log10_prefactor_per_second_at_250_C": 17.9, "arrhenius_activation_energy_eV_at_250_C": {"r²SCAN+rVV10": 0.6, "optB88-vdW": 0.6}, "log10_rate_constant_per_second": {"r²SCAN+rVV10": [10.8, 12.2, 13.1, "at once"], "rev-vdW-DF2": ["at once", "at once", "at once", "at once"], "optB88-vdW": [10.8, 12.1, 13.1, "at once"]}}, "log10_chance_that_a_colliding_molecule_reacts_before_it_leaves": {"r²SCAN+rVV10": [-8.4, -7.3, -6.5, -5.9], "rev-vdW-DF2": [-9.3, -8.0, -7.1, -6.5], "optB88-vdW": [-10.2, -8.7, -7.7, -7.0], "spread": [1.8, 1.4, 1.2, 1.1]}, "log10_rate_per_site_per_second": {"r²SCAN+rVV10": [-3.1, -2.1, -1.3, -0.8], "rev-vdW-DF2": [-4.1, -2.8, -2.0, -1.3], "optB88-vdW": [-4.9, -3.5, -2.6, -1.8], "spread": [1.8, 1.4, 1.3, 1.0]}}]}, "run_times": ["r²SCAN+rVV10 relaxation, with the learned potential PET-MAD choosing the steps, 6 runs (173 to 190 atoms): 175 to 740 s each on 16 vCPUs (AMD EPYC, Intel Xeon).", "r²SCAN+rVV10 single point, with a search for lower electronic states, 9 runs (173 to 190 atoms): 1,022 to 2,564 s each on 16 vCPUs (AMD EPYC, Intel Xeon).", "r²SCAN+rVV10 relaxation of a molecule in the DFT code, with the learned potential PET-MAD choosing the steps, 2 runs (2 to 17 atoms): 13 to 49 s each on 8 vCPUs (AMD EPYC, Intel Xeon).", "r²SCAN+rVV10 single point of a molecule in the DFT code, with a search for lower electronic states, 2 runs (2 to 17 atoms): 18 to 60 s each on 8 vCPUs (AMD EPYC, Intel Xeon).", "search for the step's paths with the learned potential PET-MAD and D3(BJ) (190 atoms): 1,936 s on 32 vCPUs (AMD EPYC).", "r²SCAN+rVV10 search for saddles and their ends in the DFT code, with the learned potential PET-MAD choosing the steps (190 atoms): 2,909 s on 16 vCPUs (AMD EPYC).", "anneals by molecular dynamics, and relaxations with a learned potential, and not DFT (173 atoms): 43 s on one shared H100.", "rev-vdW-DF2 single point of a molecule in the DFT code, with a search for lower electronic states, 2 runs (2 to 17 atoms): 10 to 80 s each on 8 vCPUs (AMD EPYC, Intel Xeon).", "optB88-vdW single point of a molecule in the DFT code, with a search for lower electronic states, 2 runs (2 to 17 atoms): 10 to 88 s each on 8 vCPUs (AMD EPYC, Intel Xeon).", "RPBE single point of a molecule in the DFT code, with a search for lower electronic states, 2 runs (2 to 17 atoms): 6 to 43 s each on 8 vCPUs (AMD EPYC, Intel Xeon).", "rev-vdW-DF2 single point, with a search for lower electronic states (188 atoms): 592 s on 16 vCPUs (AMD EPYC).", "optB88-vdW single point, with a search for lower electronic states (188 atoms): 600 s on 16 vCPUs (AMD EPYC).", "RPBE single point, with a search for lower electronic states (188 atoms): 727 s on 16 vCPUs (Intel Xeon).", "rev-vdW-DF2 single points on 4 structures in the DFT code, with a search for lower electronic states (190 atoms): 4,371 s on 16 vCPUs (Intel Xeon).", "optB88-vdW single points on 4 structures in the DFT code, with a search for lower electronic states (190 atoms): 8,358 s on 16 vCPUs (Intel Xeon).", "RPBE single points on 4 structures in the DFT code, with a search for lower electronic states (190 atoms): 9,450 s on 16 vCPUs (Intel Xeon).", "r²SCAN+rVV10 force constants by finite differences in the DFT code, 8 runs (173 to 190 atoms): 595 to 13,779 s each on 16 vCPUs (Intel Xeon).", "r²SCAN+rVV10 force constants by finite differences in the DFT code, 2 runs (2 to 17 atoms): 25 to 484 s each on 8 vCPUs (AMD EPYC)."]}